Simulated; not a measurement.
{"formula": "Ca2Pd5Cu5", "space_group": "Pmmm", "property": "Bader charges", "method": {"name": "r²SCAN, with Bader's analysis of the density", "program": "our DFT code", "known_error": "In our tests on over 100 crystals, our DFT code's and VASP's mean charges of an element differed by 0.01 e in the median, and by about 0.3 e at most, in perchlorates, where our DFT code's match a calculation with all the electrons."}, "notes": ["Sites are numbered by element in the order of the structure's list, and are given only where an element's atoms differ by 0.05 e or more.", "A Bader charge is not an oxidation state: in a salt it's usually smaller, and in an alloy it also counts how the atoms share the space.", "Our own script averages the atoms' charges, and gives any maximum of the density on a bond between two like atoms of a non-metal or metalloid to those atoms.", "Electrons between the atoms, as in an electride, count as an atom's unless the density has a maximum there."], "structure": {"cell": {"a": 4.298, "b": 5.041, "c": 8.968}, "sites": [["Ca", "1a", 0, 0, 0], ["Ca", "1g", 0, 0.5, 0.5], ["Pd", "1d", 0.5, 0, 0.5], ["Pd", "2q", 0, 0, 0.3207], ["Pd", "2r", 0, 0.5, 0.1641], ["Cu", "1f", 0.5, 0.5, 0], ["Cu", "4v", 0.5, 0.251, 0.2443]], "relaxed_in": "r²SCAN", "starting_structure": "a calculated one from the Alexandria database"}, "values": {"mean_charges_e": {"Ca": 1.43, "Pd": -0.54, "Cu": -0.03}, "charges_of_unlike_sites_e": {"Pd1": -0.49, "Pd2": -0.53, "Pd3": -0.58}, "mean_basin_volumes_Å3": {"Ca": 13.2, "Pd": 18.9, "Cu": 14.7}}, "ground_state": {"method": "r²SCAN", "program": "our DFT code", "energy_above_hull_meV_per_atom": 16, "magnetic_order": "none"}, "run_times": {"this_property": ["Our DFT code, r²SCAN single point with Bader charges (12 atoms, 448 k-points): 56 s on 4 vCPUs (AMD EPYC)."]}}